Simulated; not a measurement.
{"formula": "Hf2V4Ga3C3", "space_group": "C2/c", "property": "relaxed structure and formation energy", "method": {"name": "r²SCAN", "program": "dft", "known_error": "On alloys and other crystals with few anions or none in our tests, it missed measured formation enthalpies by 0.05 eV per atom and volumes by 1.5% on average. Its competing phases and elements may have used any of our builds. Put on one zero, their energies agreed within 0.13 meV per atom in nine of ten, but about one magnetic run in fifty ended in another state."}, "notes": ["A learned potential took the relaxation's first steps, and DFT finished it. No distortion of lower symmetry was looked for, except any that an order of spins or orbitals brings, so the crystal may be unstable against one.", "The values with spin–orbit coupling rest on a further run, with no atom moved. All the others leave it out.", "The hull is built from a list of measured and predicted phases of these elements, in the same method. Most of those were relaxed by a learned potential and then loosely by DFT, which in a few left the potential's cell as it was.", "In our tests the cohesive energies of 22 transition metals missed by 0.4 eV per atom on average, and a compound carries its elements' errors in proportion.", "The states at the Fermi level are averaged over about 0.1 eV.", "A label such as V1 counts that element's sites, in the structure's order.", "Our list of phases has no other structure of this formula, so none was compared."], "structure": {"cell": {"a": 9.058, "b": 5.219, "c": 13.374, "beta": 103.22}, "sites": [["Hf", "8f", 0.0425, 0.0803, 0.8893], ["V", "8f", 0.1101, 0.4083, 0.0785], ["V", "8f", 0.2274, 0.4211, 0.4215], ["Ga", "4e", 0, 0.4573, 0.25], ["Ga", "8f", 0.2305, 0.1454, 0.252], ["C", "4c", 0.25, 0.25, 0], ["C", "8f", 0.0852, 0.2554, 0.5]], "relaxed_in": "r²SCAN", "before_relaxation": {"source": "a calculated one from the Open Quantum Materials Database", "space_group": "C2/c", "cell": {"a": 9.097, "b": 5.253, "c": 13.424, "beta": 103.17}, "sites": [["Hf", "8f", 0.0438, 0.0806, 0.8911], ["V", "8f", 0.1099, 0.4098, 0.0785], ["V", "8f", 0.227, 0.4207, 0.4215], ["Ga", "4e", 0, 0.4649, 0.25], ["Ga", "8f", 0.2275, 0.144, 0.2517], ["C", "4c", 0.25, 0.25, 0], ["C", "8f", 0.0848, 0.2541, 0.5]]}}, "values": {"formation_energy_eV_per_atom": -0.703, "energy_above_hull_meV_per_atom": 0, "cohesive_energy_eV_per_atom": 5.93, "band_gap_eV": 0.0, "states_at_fermi_level_per_eV_per_atom": 0.46, "unenhanced_sommerfeld_coefficient_mJ_per_K2_per_mol_of_atoms": 1.08, "density_g_per_cm3": 8.7, "volume_Å3_per_atom": 12.82, "magnetic_order": "none", "formation_energy_with_spin_orbit_eV_per_atom": -0.703, "band_gap_with_spin_orbit_eV": 0.0, "states_at_fermi_level_with_spin_orbit_per_eV_per_atom": 0.45, "dimensions_of_bonding": 3, "is_polar": false, "nearest_neighbours_Å": {"V–C": 2.0, "Hf–C": 2.27, "Ga–Ga": 2.64}, "neighbours": {"Hf": "3 C (2 at 2.27 and 1 at 2.29 Å), 8 V at 2.98 to 3.08 Å, 6 Ga at 2.99 to 3.41 Å and 2 Hf at 3.33 and 3.63 Å", "V1 and V2": "3 C at 2.00 to 2.03 Å, 3 Ga at 2.69 to 2.72 Å, 5 V at 2.71 to 3.06 Å and 4 Hf at 2.98 to 3.08 Å", "Ga1 and Ga2": "4 Ga at 2.64 Å, 4 V at 2.69 to 2.72 Å and 4 Hf at 2.99 to 3.41 Å", "C1 and C2": "4 V at 2.00 to 2.03 Å and 2 Hf at 2.27 to 2.29 Å [CV₄Hf₂ octahedron, angles 84 to 98°]"}, "lowest_mixture_of_other_formulas": [{"formula": "V2GaC", "space_group": "P6_3/mmc", "share_of_atoms": 0.667, "formation_energy_eV_per_atom": -0.586, "structure_is_from": "the Materials Project"}, {"formula": "Hf3GaC2", "space_group": "P6_3/mmc", "share_of_atoms": 0.25, "formation_energy_eV_per_atom": -0.954, "structure_is_from": "Alexandria"}, {"formula": "HfGa", "space_group": "I4_1/amd", "share_of_atoms": 0.083, "formation_energy_eV_per_atom": -0.604, "structure_is_by_analogy": true}], "energy_above_that_mixture_meV_per_atom": -23}, "notes_on_the_results": {"notes": ["Through its 3 C, Hf shares edges with 1 Hf and 2 V, and corners with 1 Hf (Hf–C–Hf 180°) and 8 V. Through its 3 C, each V shares edges with 1 Hf and 2 V, and corners with 4 Hf and 5 V (V–C–V 95 to 180°). That count leaves out Ga.", "The formation energy is relative to hcp Hf, bcc V, α-Ga and graphite.", "The HfGa in the mixture lies 29 meV per atom below a measured form, which is in space group Pbcm (COD 1522450).", "No lower state came from starting with parallel or opposed spins."]}, "run_times": {"relaxation_and_ground_state": ["The learned potential PET-OMat, first guess at the structure, which DFT may not use (24 atoms): 9 s on 4 vCPUs (AMD EPYC).", "r²SCAN single point, 12 runs: from 13 s to 73 s (both of those: 24 atoms, 120 k-points, spin-polarised, light settings) on 16 vCPUs, summing to 7.2 min.", "r²SCAN relaxation (24 atoms, 144 k-points, 5 steps): 31 s on 16 vCPUs (Intel Xeon).", "r²SCAN single point with band energies (24 atoms, 192 k-points, bands at 234 k-points): 77 s on 16 vCPUs (Intel Xeon).", "r²SCAN single point with density of states (24 atoms, 72 k-points, 576-point k-mesh for the density of states): 35 s on 16 vCPUs (Intel Xeon).", "r²SCAN+SOC single point with density of states (24 atoms, 72 k-points, 576-point k-mesh for the density of states): 2.4 min on 16 vCPUs (Intel Xeon).", "Together these used 3.2 vCPU-hours."]}}